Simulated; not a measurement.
{"formula": "BiCr2TiO8", "space_group": "Cmmm", "property": "magnetocrystalline anisotropy and orbital moments", "method": {"name": "r²SCAN with spin–orbit coupling, by second variation with a local stand-in for r²SCAN's exchange–correlation kernel in the spins' response", "program": "dft", "known_error": "On 20 ferromagnetic metals in our tests, given their measured structures and orders, it had the measured easy direction for 15 and the anisotropy constant within a factor of two for 10, but another order can reverse its sign."}, "notes": ["The finest k-mesh has 3,072 points, with 81 empty bands and a smearing of 0.1 eV.", "An element's sites are numbered as they come in the structure.", "The remaining notes are on the crystal's structure and ground state.", "r²SCAN+U can choose the wrong magnetic order, or give one to a crystal that really has none."], "caution": "The crystal's structure or ground state is in some doubt; see the notes after the results.", "structure": {"cell": {"a": 6.483, "b": 6.516, "c": 6.18}, "sites": [["Bi", "2a", 0, 0, 0], ["Cr", "4l", 0, 0.5, 0.2622], ["Ti", "2d", 0, 0, 0.5], ["O", "4g", 0.3183, 0, 0], ["O", "4h", 0.3083, 0, 0.5], ["O", "8n", 0, 0.2017, 0.2672]], "relaxed_in": "r²SCAN+U (U = 1 eV on Cr and 1.4 eV on Ti)", "starting_structure": "a calculated one from the Alexandria database"}, "values": {"anisotropy_constant_MJ_per_m3": null}, "ground_state": {"method": "r²SCAN+U", "program": "dft", "energy_above_hull_meV_per_atom": 112, "magnetic_order": "ferromagnetic"}, "notes_on_the_results": {"notes": ["None of the figures below is given as a value, since it is an oxide or a halide that comes out as a metal, which is often false and then spoils the anisotropy.", "Spin–orbit coupling is added to the collinear state by second variation. In r²SCAN the spin moments within atomic spheres are Cr 2.10, Ti 0.08, O2 −0.10 μB. This calculation leaves out the U, so its moments and gap differ from the ground state's. The net spin moment gives μ₀M = 0.45 T.", "The easiest direction comes out as b. Spins along c cost 0.0268 meV per magnetic atom more, and along a, the hardest, 0.0471. The barrier between the first two is K = 0.066 MJ/m³, to within about 0.004 from the k-points and their smearing.", "Orbital moments within atomic spheres, in second variation, with the spins along b and then along c, and positive where parallel to the atom's spin: Cr −0.036 and −0.031; Ti −0.003 and −0.003 μB.", "The remaining notes are on the crystal's structure and ground state.", "The crystal comes out as a metal with its U, which suits insulators: a U favours moments, and an order of charges or orbitals that would open a gap can be missed."]}, "run_times": {"this_property": ["r²SCAN single point with force-theorem magnetic anisotropy, 2 runs (12 atoms, 384 k-points, spin-polarised): 30 s and 2.0 min (3,072-point k-mesh for the non-self-consistent bands) on 16 vCPUs (AMD EPYC).", "pymatgen, Ewald sums of magnetic dipoles: 1 s on 4 vCPUs (AMD EPYC).", "Together these used 40 vCPU-minutes."]}}